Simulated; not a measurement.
{"formula": "FeTi2(PO4)3", "space_group": "R-3c", "property": "surface energy and work function", "of": {"face": "(0 1 -1 2)", "termination": "half a plane of O, with half a plane of Fe at 0.22 Å, half a plane of O at 0.44 Å and 2 O at 1.30 Å beneath it as cut"}, "method": {"name": "r²SCAN on a slab", "program": "dft", "known_error": "In our r²SCAN tests on four faces of Fe and Ni, work functions were 0.25 to 1.0 eV too low, and Fe's mean surface energy matched measurement; other magnets' are untested."}, "notes": ["The slab was started in the crystal's magnetic order, and no other was tried at the face.", "The surface stress is rough: in our test on one face of a metal, it went from 0.8 to 1.9 N/m with the mesh and the thickness.", "The moments are sizes, for each element's outermost atoms, however deep those lie. Each is within a sphere whose radius is about 0.4 of its atom's shortest bond, so a change in that bond at the face changes the value by that alone.", "The cut isn't flat, but goes round some atoms.", "The cut breaks 5.5 Fe–O (2.19 to 2.20 Å), 2.8 P–O (1.55 Å) and 2.8 Ti–O (2.07 Å) bonds per nm², for the two new faces together.", "In r²SCAN+U (U = 2.5 eV on Fe and 1.4 eV on Ti) the crystal has a gap of 0.27 eV. Here it's relaxed and cut without the U, which our slabs keep only for closed shells, or for magnets with a clear gap. The slab's d or f electrons may still have settled in other orbitals than the crystal's, which isn't checked directly.", "The slab's atoms weren't shaken in DFT, so any distortion that orders the orbitals at the face may have been missed. In our tests with a U on six faces whose ions have a choice of orbitals, shaking lowered two surface energies, by 12 and 23%.", "The slab is bare and stoichiometric. A learned potential (PET-OMat) chose its cut and starting positions, from which r²SCAN relaxed it. A reconstruction may have been missed, and no other thickness was tried.", "The remaining notes are on the crystal's structure and ground state.", "r²SCAN can choose the wrong magnetic order, or give one to a crystal that really has none."], "caution": "Some of these results are doubtful; see the notes after them.", "values": {"surface_energy_J_per_m2": 0.67, "work_function_eV": null, "tensile_surface_stress_averaged_over_directions_N_per_m": 0.8, "outer_atoms_move_out_from_slab_middle_A": {"O": -0.21}, "moment_within_spheres_of_topmost_atoms_μB": {"Fe": 3.18, "Ti": 0.01}, "their_moment_within_spheres_in_the_crystal_μB": {"Fe": 3.46, "Ti": 0.33}}, "structure": {"cell": {"a": 8.628, "c": 20.443}, "sites": [["Fe", "6b", 0, 0, 0], ["Ti", "12c", 0, 0, 0.1418], ["P", "18e", 0.2924, 0, 0.25], ["O", "36f", 0.0073, 0.1953, 0.3111], ["O", "36f", 0.0194, 0.1863, 0.9243]], "relaxed_in": "r²SCAN", "starting_structure": "a calculated one from the Materials Project", "slab": {"atoms": 72, "thickness_A": 12.1, "surface_cell": {"a": 8.4, "b": 8.63, "gamma": 90.0}}}, "ground_state": {"method": "r²SCAN", "program": "dft", "energy_above_hull_meV_per_atom": 21, "magnetic_order": "ferrimagnetic", "kind_of_order_is_decided_in_this_method": false}, "notes_on_the_results": {"notes": ["The crystal has next to no gap, but the slab has one of 0.43 eV, and its Fermi level is taken at the middle of that. So its levels are unreliable, and aren't given as values.", "Another cut of this face gives 0.69 J/m².", "The remaining notes are on the crystal's structure and ground state.", "The magnetic order is undecided, since the lowest states are too close to rank with confidence.", "A distortion to a lower symmetry strains the crystal by up to 0.5% and shifts atoms by up to 0.03 Å, which is averaged out in the structure that is given.", "Without a U, the gap in r²SCAN of a compound with moments on an open d shell can be several times too narrow."]}, "run_times": {"this_property": ["The learned potential PET-OMat, first guess at the structure, which DFT may not use (72 atoms): 29 s on 4 vCPUs (AMD EPYC).", "The learned potential PET-OMat, screening and relaxations of candidate slabs, 5 runs: from 10 s (at most 96 atoms) to 12 min (at most 198 atoms, 6 faces) on 16 vCPUs, summing to 26 min.", "r²SCAN relaxation in a fixed cell, 3 runs (spin-polarised, cell with vacuum): from 5.6 min (72 atoms, 25 k-points, 7 steps) to 20 min (144 atoms, 15 k-points, 10 steps) on 16 vCPUs (AMD EPYC), summing to 34 min.", "r²SCAN relaxation in a fixed cell, 2 runs (144 atoms, 15 k-points, spin-polarised, cell with vacuum): 22 min (14 steps) and 23 min (8 steps) on 32 vCPUs.", "r²SCAN single point (144 atoms, 35 k-points, spin-polarised, cell with vacuum): 9.0 min on 32 vCPUs (AMD EPYC).", "r²SCAN single point, 7 runs (spin-polarised): from 7.5 min (72 atoms, 294 k-points) to 28 min (144 atoms, 28 k-points, cell with vacuum) on 16 vCPUs (AMD EPYC), summing to 84 min.", "r²SCAN single point with band energies (144 atoms, 35 k-points, bands at 14 k-points, spin-polarised, cell with vacuum): 13 min on 32 vCPUs (AMD EPYC).", "r²SCAN single point with band energies (72 atoms, 49 k-points, bands at 20 k-points, spin-polarised, cell with vacuum): 7.0 min on 16 vCPUs (AMD EPYC).", "Together these used 76 vCPU-hours.", "These runs were for 5 cuts of its faces together."]}}